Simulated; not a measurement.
{"formula": "CaAg6F8", "space_group": "R-3", "property": "electric field gradients and quadrupole couplings", "method": {"name": "r²SCAN", "program": "dft", "known_error": "In our tests on 74 crystals, 83 quadrupole couplings of various elements lay typically 10% from the measured ones, and within 25% four times in five, though small ones can be far off."}, "notes": ["The gradients are for atoms at rest. Vzz is the tensor's principal value of largest size. A coupling is the size of eQVzz/h, for the isotope's tabulated quadrupole moment Q (Stone, IAEA, INDC(NDS)-0833, 2021). A site's number counts its element's sites in the structure's order.", "The remaining notes are on the crystal's structure and ground state.", "r²SCAN puts Cu's and Ag's filled d levels too high, so such a compound's gap is typically 1 to 2 eV too narrow, and can close."], "caution": "Some of these results are doubtful; see the notes after them.", "values": {"sites": {"Ag": {"Vzz_1e21_V_per_m2": 8.36, "asymmetry": 0.85}, "Ca": {"Vzz_1e21_V_per_m2": 0.91, "asymmetry": 0.0, "Vzz_axis": "along c (towards a neighbouring F)", "isotope": "43Ca", "quadrupole_coupling_size_MHz": 0.902, "highest_NQR_line_MHz": 0.193}, "F1": {"Vzz_1e21_V_per_m2": -4.27, "asymmetry": 0.0}, "F2": {"Vzz_1e21_V_per_m2": -3.6, "asymmetry": 0.49}}}, "structure": {"cell": {"a": 9.761, "c": 7.941}, "sites": [["Ag", "18f", -0.006, 0.2221, 0.3642], ["Ca", "3a", 0, 0, 0], ["F", "6c", 0, 0, 0.3049], ["F", "18f", 0.0472, 0.8031, 0.1074]], "relaxed_in": "r²SCAN", "starting_structure": "a calculated one from the Alexandria database"}, "ground_state": {"method": "r²SCAN", "program": "dft", "energy_above_hull_meV_per_atom": 63, "magnetic_order": "none"}, "notes_on_the_results": {"notes": ["Where the asymmetry is near 1, Vzz's sign and axis say little."]}, "run_times": {"this_property": ["r²SCAN single point with electric field gradients (15 atoms, 176 k-points): 19 s on 4 vCPUs (AMD EPYC)."]}}